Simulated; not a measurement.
{"formula": "HgCdTe2", "space_group": "P-4m2", "property": "doping limits", "method": {"name": "r²SCAN+rVV10 supercells of the charged native defects, at one k-point, corrected for their size, and set against HSE06's band edges", "program": "VASP 6.6.1, with our DFT code for the band edges and the permittivity, and pydefect 0.10.1 for the correction", "known_error": "Where two crystals' limits differed by 0.75 eV or more, the one with the lower value had reached the higher measured carrier density in 26 of 26 p-type pairs, mostly against three oxides, and 36 of 47 n-type ones, and in wide gaps the limits can be too hopeful by 0.7 eV or more."}, "notes": ["A limit is the Fermi level at which the first of these native defects costs nothing, and says nothing of whether a dopant dissolves or is shallow.", "The remaining notes are on the crystal's structure and ground state.", "The ground state's two gaps alone don't show whether spin–orbit coupling has inverted the bands.", "With spin–orbit coupling a gap in r²SCAN+rVV10 is usually too narrow, unless the bands are inverted, so it needn't be nearer the real one than the gap without."], "caution": "Some of these results are doubtful; see the notes after them.", "structure": {"cell": {"a": 4.615, "c": 6.511}, "sites": [["Hg", "1a", 0, 0, 0], ["Cd", "1c", 0.5, 0.5, 0.5], ["Te", "2g", 0, 0.5, 0.2511]], "relaxed_in": "r²SCAN+rVV10", "starting_structure": "an ordered model of a disordered alloy, made by putting other elements into a structure from the Materials Project or the Crystallography Open Database and relaxing it with the learned potential PET-OMat"}, "values": {"host_band_gap_eV": 0.72, "p_type_limit_above_valence_band_eV": -0.2, "n_type_limit_below_conduction_band_eV": -0.31, "growth_for_these_limits": "the best for each doping"}, "ground_state": {"method": "r²SCAN+rVV10", "program": "our DFT code", "energy_above_hull_meV_per_atom": 5, "magnetic_order": "none"}, "notes_on_the_results": {"notes": ["The limits are from vacancies of Hg, Cd and Te; interstitial Hg, Cd and Te; the antisites Te on Hg, Te on Cd, Hg on Te and Cd on Te. Net charges are in brackets, with any spin. With its electrons paired, each is taken at its usual charges, or, if it has none, at growing charges of both signs, up to one that is too great for it, and beyond 4 only as far as its ions' full charges lead. Unpaired electrons are tried where one of those states has a level for them. A listed state needn't be the defect's stable one anywhere in the gap, and at a high charge may include carriers that the host traps beside it. The supercell has 48 atoms, and its images lie 12.2 Å apart. There, at one mean-value k-point, away from Γ, VASP relaxed 44 defect structures with PBEsol, and then, with r²SCAN+rVV10, each defect's best at each charge that it held. A relaxation stops, often at its first step in the second functional, once it is predicted to gain under 4 meV more in the first or 8 meV in the second, and that gain is counted. One that runs out of steps may have up to 50 meV left. The size correction (after Kumagai and Oba) uses a static permittivity of 15.3 to 17.5 by axis. Across a direct gap of only 0.34 eV that permittivity may be too large, and so the correction too small.", "Aligned by the mean electrostatic potential, HSE06's valence-band top lies 0.21 eV below r²SCAN+rVV10's, and its conduction-band bottom 0.22 eV above r²SCAN+rVV10's, whose gap is 0.29 eV with the supercell's settings. These values leave out spin–orbit coupling, which narrows the ground state's gap by 0.24 eV. The chemical potentials are bounded by the crystal's competing phases, calculated in our DFT code with r²SCAN+rVV10 at 0 K. Any lower form of its own formula is ignored. These energies put the crystal 5 meV per atom above its competing phases of other formulas, which is within the functional's error, so it is taken as level with them, which narrows the chemical potentials' range or fixes them.", "p-type limit: −0.20 eV, counted from the valence-band top into the gap, and so inside the band. Only with the Fermi level there would interstitial Cd (2+) cost nothing. By HSE06's edges that is too near the edge to tell whether p-type doping is hindered. This is with chemical potentials, counted from the elements at 0 K, of −0.32 eV for Hg, −1.03 eV for Cd and 0.00 eV for Te, in equilibrium with elemental Te, solid CdTe from the Materials Project and solid HgTe from the Materials Project.", "In that growth, with the Fermi level at the valence-band top, the formation energies, in the order in which the donors would pin it, are 0.39 eV for interstitial Cd (2+), 0.49 eV for interstitial Hg (2+), 0.94 eV for Te on Cd (2+), 0.99 eV for Te on Hg (2+), 1.02 eV for Hg on Te (2+), 1.05 eV for the Te vacancy (2+), 1.06 eV for Te on Cd (+, spin 1/2), 1.09 eV for Te on Hg (+, spin 1/2), 2.20 eV for Cd on Te (2+), 1.17 eV for interstitial Hg (+, spin 1/2) and 2.90 eV for Cd on Te (+, spin 1/2). Interstitial Cd (2+) has 4 Te at 2.91 Å, 4 Cd at 3.33 Å and 2 Hg at 3.35 to 3.38 Å.", "n-type limit: −0.31 eV, counted from the conduction-band bottom into the gap, and so inside the band. Only with the Fermi level there would the Cd vacancy (2−) cost nothing. This is with chemical potentials, counted from the elements at 0 K, of 0.00 eV for Hg, −0.71 eV for Cd and −0.32 eV for Te, in equilibrium with elemental Hg, solid CdTe from the Materials Project and solid HgTe from the Materials Project.", "In that growth, with the Fermi level at the conduction-band bottom, the formation energies, in the order in which the acceptors would pin it, are 0.61 eV for the Cd vacancy (2−), 0.73 eV for the Hg vacancy (2−), 1.51 eV for the Te vacancy (2−), 2.05 eV for Hg on Te (2−), 4.88 eV for Cd on Te (4−), 2.94 eV for Cd on Te (2−), 1.96 eV for the Te vacancy (−, spin 1/2), 2.13 eV for Hg on Te (−, spin 1/2), 4.32 eV for interstitial Te (2−) and 2.77 eV for Cd on Te (−, spin 1/2). Where a defect costs more at a greater charge, by these energies it never takes that charge with the Fermi level in the gap. For a lower form of interstitial Te (2−) there is only a rough estimate from PBEsol, by which it would pin the Fermi level later. Around the Cd vacancy (2−), its 4 nearest Te (at first 2.82 Å away) move about 0.35 Å inwards.", "Te on Hg (4+), Te on Hg (3+), Te on Cd (4+), Te on Cd (3+), Hg on Te (4+), Hg on Te (3+), Cd on Te (4+) and Cd on Te (3+) are left out, since each doesn't hold that charge here, and takes electrons from the valence band or from distant atoms. Interstitial Te (−), Hg on Te (4−), Hg on Te (3−) and Cd on Te (3−) are left out, since each doesn't hold that charge here, and gives electrons to the conduction band or to distant atoms. Whether a defect holds a charge was tested only in PBEsol or r²SCAN, so a state that is left out might be held with the Fermi level between r²SCAN's band edge and HSE06's. Both limits lie beyond r²SCAN's own band edges, so such a state could pin the Fermi level sooner. A hole or an electron in a wide orbital that is made of a band's own states is taken to move with that band's edge from r²SCAN to HSE06. The formation energies above include that change, which is 0.21 eV for the Te vacancy (−, spin 1/2).", "Another form of this crystal is 1 meV per atom lower, so this one may be unstable to a distortion that this supercell can't hold.", "The remaining notes are on the crystal's structure and ground state.", "In r²SCAN+rVV10, a gap as narrow as this crystal's is often half the real one, or less."]}, "run_times": {"this_property": ["Our DFT code, r²SCAN single point, 2 runs (4 atoms): 6 s (64 k-points) and 9 s (256 k-points) on 4 vCPUs (AMD EPYC).", "Our DFT code, r²SCAN single point with band energies, 4 runs (4 atoms): from 7 s (150 k-points, bands at 3 k-points) to 12 s (150 k-points, bands at 90 k-points) on 4 vCPUs (AMD EPYC), summing to 34 s.", "Our DFT code, HSE06 single point (4 atoms, 108 k-points): 16 s on 16 vCPUs (AMD EPYC).", "Our DFT code, r²SCAN DFPT Γ-point phonons, permittivity and Born charges with their ground state (4 atoms, 256 k-points, 1,372-point k-mesh for the density and further k-points of its own for the field's response): 25 s on 16 vCPUs (AMD EPYC).", "pydefect, finite-size charge corrections, 65 runs: 2 to 3 s each on 4 vCPUs, summing to 2.6 min.", "Its runs, timed or not, include those on the perfect crystal, and any on an element, but not those behind its hull of competing phases."]}}